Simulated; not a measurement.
{"formula": "TaVSi", "space_group": "P4/nmm", "property": "orbital make-up of the electronic states", "method": {"name": "r²SCAN, with Löwdin's projections of the states", "program": "our DFT code", "known_error": "In our tests on 61 crystals, our DFT code and VASP agreed within 0.05 eV on a centre and 1 point on a share nine times in ten, but another choice of orbitals often changes a share by 10 to 60% of itself, and typically moves a centre by 0.1 eV, or by 0.3 for an early metal's d and 0.7 for a metal's p."}, "notes": ["Our DFT code projects the states on free atoms' orbitals, made orthogonal by Löwdin's method, and our own script averages over energy, so counts and shares are approximate.", "A shell's centre is the mean energy of the middle 80% of its filled states, over all its element's atoms, and its marks are the means around their 10% and 90% points. Its count includes its share of the bonds, so a formally empty shell has one too.", "Energies are from the Fermi level, and states are counted down to −17 eV. A shell may have gaps between its marks, so its centre is a mean and needn't be a level. Weight in a distant band can pull a mark far out, and the centre too.", "Densities of states are of both spins, and are converged to about 5%, except beside narrow peaks and in dips. Those at the Fermi level are averaged over about 0.1 eV, so beside a steep edge they take in its tail.", "The rest of the states lies in shells that aren't named, such as most elements' outer s, or in no orbital, as between the atoms. Most metals' empty p shells aren't projected on, so their neighbours' counts and shares take in part of that weight.", "These states are calculated without spin–orbit coupling, which would split Ta 5d."], "caution": "The crystal's structure or ground state is in some doubt; see the notes after the results.", "values": {"filled_shells": {"Ta 5d": {"electrons_per_atom": 4.2, "centre_eV": -2.91, "lower_mark_eV": -6.6, "upper_mark_eV": -0.8}, "V 3d": {"electrons_per_atom": 4.0, "centre_eV": -2.1, "lower_mark_eV": -4.6, "upper_mark_eV": -0.6}, "Si 3p": {"electrons_per_atom": 3.0, "centre_eV": -4.1, "lower_mark_eV": -6.2, "upper_mark_eV": -2.2}}, "states_at_the_fermi_level_per_eV_per_atom": 0.5, "mean_states_per_eV_per_atom_in_ranges_from_the_fermi_level": {"−1.5 to 0 eV": 0.52, "−0.3 to 0 eV": 0.42, "0 to 0.3 eV": 0.61, "0 to 1.5 eV": 0.7}, "shares_at_the_fermi_level_percent": {"V 3d": 47, "Ta 5d": 43, "Si 3p": 5, "the rest": 5}, "states_at_the_fermi_level_per_eV_per_atom_of_its_element": {"Ta 5d": 0.64, "V 3d": 0.71, "Si 3p": 0.069}}, "structure": {"origin_choice": 2, "cell": {"a": 3.534, "c": 6.97}, "sites": [["Ta", "2c", 0.25, 0.25, 0.3625], ["V", "2a", 0.75, 0.25, 0], ["Si", "2c", 0.25, 0.25, 0.7433]], "relaxed_in": "r²SCAN", "starting_structure": "a calculated one from the Open Quantum Materials Database"}, "ground_state": {"method": "r²SCAN", "program": "our DFT code", "energy_above_hull_meV_per_atom": 52, "magnetic_order": "none"}, "notes_on_the_results": {"notes": ["Within 1.5 eV of the Fermi level the density of states, per eV and atom and averaged over about 0.1 eV, is highest (1.22) at +1.40 eV. Within 1.5 eV of the Fermi level it is lowest (0.35) at +0.90 eV.", "The remaining notes are on the crystal's structure and ground state.", "The crystal lies 52 meV per atom above another structure of this formula, one from Alexandria in space group Pnma."]}, "run_times": {"this_property": ["Our DFT code, r²SCAN single point with density of states (6 atoms, 500 k-points, 3,610-point k-mesh for the density of states): 25 s on 4 vCPUs (AMD EPYC)."]}}